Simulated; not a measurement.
{"fragment": "CH3CHNCH3", "formula": "C3H7N", "face": "Ni₂Al₃(10-11)", "about": "Part of a network of reactions for the thermal atomic layer deposition of Ni2Al3 on itself. The slab was cut from the crystal at rev-vdW-DF2's lattice (a = 4.023, c = 4.895 Å), and is 8.5 Å thick, with its lowest 56% of atoms held and Al outermost. In rev-vdW-DF2 it had the lowest surface energy of 27 endings of 9 low-index faces that aren't polar, each in its smallest cell, at chemical potentials midway between those of the film's equilibria with its two neighbouring solids. In rev-vdW-DF2's tests of this slab with Cl, CO and an adatom, a finer k-mesh than the energies' moved an energy of adsorption by up to 0.01 eV (0.9%), a wider cell (where the site was the same) by 0.01 eV (0.9%), and more held layers by 0.04 eV (2.9%), where the percentages are of those energies' mean size.", "method": "Plane-wave PAW DFT. rev-vdW-DF2 made the structures and vibrations, from starts that learned potentials proposed, and r²SCAN+rVV10, optB88-vdW and RPBE are single points on those structures. optB88-vdW is close kin to rev-vdW-DF2, so their agreement shows little, and RPBE has no dispersion, so it binds large fragments too weakly. A star marks what is adsorbed. Each fragment is alone in its cell on a clean face, where a film that grows is crowded and rough. Energies are electronic, with no zero-point energy unless they say so. The slab is Al60Ni30, with its lowest 50 atoms held, in a cell of 1.21 nm² by 25 Å, with a dipole correction. Its k-mesh is 2×2 shifted for structures and 3×3 for energies, which are extrapolated from a Gaussian smearing of 0.2 eV. Each energy had a search for lower electronic states. rev-vdW-DF2's also tested for a magnet, and the other methods have spin only where it found one. Free molecules and solids were relaxed in rev-vdW-DF2 too, in cells and meshes of their own, and each method has one cutoff for them and the slab. Atoms count as bonded within 1.22 times the sum of their covalent radii plus 0.1 Å, and hollows of different stacking aren't told apart. Wavenumbers are with the slab held still, so by the reduced mass the stretch of a bond to one of its atoms is too low, by up to about half where that atom is much the lighter.", "search": "The learned potential PET-MAD relaxed 112 starts, which were made by docking it at random sites. It then tried 64 changes to the lowest. Another learned potential relaxed 144 more starts. DFT relaxed 5 of the proposed structures.", "known_errors": ["Against 9 binding energies of H, O and small molecules on Ru, Rh and Ir, derived from measurements, the mean absolute error was 0.33 eV (29% of the mean size) in rev-vdW-DF2, 0.49 (43%) in r²SCAN+rVV10, 0.33 (29%) in optB88-vdW and 0.29 (25%) in RPBE. In rev-vdW-DF2, all of them were too strong. RPBE's error is mostly that of NH₃ and two alkanes, which it binds too weakly or not at all. In rev-vdW-DF2, 7 differences between them of over 0.2 eV (0.61 on average) were 25% off, and 100% had the right sign. So rev-vdW-DF2 missed our pass mark (0.2 eV and 25%, with differences under 50% off and 85% right in sign). Trends between faces are barely tested. No measured case had a halogen, a precursor or a large ligand, or was on Mo or a compound.", "A random 75 early fragments were searched again, about three times as hard and from another seed. In rev-vdW-DF2 that found a state over 0.1 eV lower (3% of a mean formation energy) in 6 of them, by at most 0.8 eV. The larger ones among them had had about 50 to 65 starts on PET-MAD, where later ones have 112."], "adsorption_energy_eV": {"reaction": "CH3CHNCH3(g) → CH3CHNCH3*", "rev-vdW-DF2": -2.3, "r²SCAN+rVV10": -2.42, "optB88-vdW": -2.39, "RPBE": -1.36, "range": "1.06 eV, 50% of their mean size (0.12 eV without RPBE)", "signs": "agree"}, "formation_energy_eV": {"reaction": "3 CH4(g) + NH3(g) → CH3CHNCH3* + 4 H2(g)", "rev-vdW-DF2": 1.16, "r²SCAN+rVV10": 1.48, "optB88-vdW": 1.02, "RPBE": 2.45, "range": "1.43 eV, 94% of their mean size (0.46 eV without RPBE)", "signs": "agree"}, "desorption": {"about": "Whole, by detailed balance with an ideal gas, assuming that every collision sticks with no barrier, on 15 sites a nm². It may react sooner. The adsorbate's atoms vibrate harmonically on a rigid slab, with imaginary modes and those under 50 cm⁻¹ raised to that, which understates the entropy of what is loosely bound.", "°C": [200, 300, 400], "rev-vdW-DF2_zero_point_change_on_adsorbing_eV": 0.04, "free_energy_of_adsorption_at_10_Pa_eV": {"rev-vdW-DF2": [-0.9, -0.62, -0.34], "r²SCAN+rVV10": [-1.03, -0.74, -0.46], "optB88-vdW": [-0.99, -0.7, -0.42], "RPBE": [0.04, 0.33, 0.61]}, "log10_rate_constant_per_s": {"rev-vdW-DF2": [-5.6, -1.4, 1.4], "r²SCAN+rVV10": [-6.9, -2.5, 0.5], "optB88-vdW": [-6.5, -2.2, 0.8], "RPBE": [4.5, 6.9, 8.5], "range": [11.4, 9.4, 8.0], "range_without_RPBE": [1.3, 1.1, 0.9]}}, "in_rev-vdW-DF2": {"bonded": "C to 1 Al; N to 2 Al", "bonds_to_the_slab_Å": {"C5–Al(s)": [2.09], "N7–Al(s)": [1.98, 2.09]}, "own_bonds_Å": {"C1–C5": 1.53, "C5–N7": 1.51, "N7–C8": 1.48}, "bader_charge_e": -1.55, "bader_charges_e": {"C1": 0.02, "C5": -0.31, "N7": -1.46, "C8": 0.3}, "work_function_eV": {"clean": 3.87, "with_it": 3.65}, "largest_move_of_a_slab_atom_Å": 0.43, "wavenumbers_cm-1": "93 129 142 194 220 244 281 310 341 503 570 761 903 978 1025 1051 1084 1109 1158 1288 1347 1387 1409 1426 1442 1450 2835 2884 2894 2939 2955 2972 2985", "poses_and_their_eV_above_it_on_the_structures_mesh": [["C to 1 Al; N to 2 Al", 0.0], ["C to 1 Al; N to 2 Al", 0.03], ["C to 1 Al; N to 2 Al", 0.24], ["C to 1 Al; N to 2 Al", 0.48]], "structure_Å": "C1 0.00 0.00 2.95; H2 0.26 -0.48 3.91; H3 -0.62 0.88 3.18; H4 0.94 0.37 2.51; C5 -0.74 -0.93 2.00; H6 -1.65 -1.30 2.51; N7 0.06 -2.16 1.63; C8 0.32 -3.03 2.80; H9 0.78 -3.97 2.47; H10 -0.62 -3.28 3.33; H11 1.00 -2.55 3.51; Al(s) -1.43 -0.08 0.22; Al(s) -0.93 -2.91 0.08; Al(s) 1.62 -2.02 0.24"}, "run_times": ["a search for a fragment's poses with the learned potential PET-MAD (101 atoms): 710 s on 16 vCPUs (AMD EPYC).", "relaxations with a learned potential, and not DFT (101 atoms): 27 s on one shared H100.", "rev-vdW-DF2 relaxation of a slab, 6 runs (90 to 101 atoms): 31 to 312 s each on 16 vCPUs (AMD EPYC, Intel Xeon).", "rev-vdW-DF2 single point on a slab, with a search for lower electronic states, 3 runs (90 to 101 atoms): 43 to 650 s each on 16 vCPUs (Intel Xeon).", "r²SCAN+rVV10 single point on a slab, with a search for lower electronic states, 2 runs (90 to 101 atoms): 135 to 175 s each on 16 vCPUs (AMD EPYC).", "optB88-vdW single point on a slab, with a search for lower electronic states, 2 runs (90 to 101 atoms): 32 to 63 s each on 16 vCPUs (AMD EPYC).", "RPBE single point on a slab, with a search for lower electronic states, 2 runs (90 to 101 atoms): 42 to 59 s each on 16 vCPUs (AMD EPYC, Intel Xeon).", "rev-vdW-DF2 force constants of an adsorbate by finite differences in the DFT code, 2 runs (101 atoms): 447 to 478 s each on 16 vCPUs (AMD EPYC)."]}